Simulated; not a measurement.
{"formula": "C30H18F12N6P2RhS6", "space_group": "C2/m", "property": "relaxed structure and formation energy", "method": {"name": "r²SCAN+rVV10", "program": "dft", "known_error": "On molecular and organic crystals with hydrogen in our tests, none with a Hubbard U, it put 14 formation energies 0.1 eV per atom below their measured enthalpies, and made volumes 5% too small, on average. Its competing phases and elements may have used any of our builds. Put on one zero, their energies agreed within 0.13 meV per atom in nine of ten, but about one magnetic run in fifty ended in another state."}, "notes": ["The hull is built from a list of measured and predicted phases of these elements, in the same method. Most of those were relaxed by a learned potential and then loosely by DFT, which in a few left the potential's cell as it was.", "In our tests the cohesive energies of 22 transition metals missed by 0.4 eV per atom on average, and a compound carries its elements' errors in proportion.", "The formation energy leaves out zero-point energy, which matters with so much hydrogen.", "The cohesive energy is relative to free atoms, and not to free molecules.", "An organic compound can lie far above the hull and still keep, since its bonds change only over high barriers.", "The groups are judged by their atoms' distances, and leave out bonds to metals.", "A label such as C1 counts that element's sites, in the structure's order.", "Our list of phases has no other structure of this formula, so none was compared.", "Without a U, the gap in r²SCAN+rVV10 of a compound with moments on an open d shell can be several times too narrow.", "The calculation leaves out spin–orbit coupling, which is strong on Rh, and can change or remove the moments, and with them the order and any gap.", "r²SCAN+rVV10 can choose the wrong magnetic order, or give one to a crystal that really has none."], "caution": "Some of these results are doubtful; see the notes after them.", "structure": {"cell": {"a": 11.188, "b": 20.83, "c": 7.473, "beta": 100.92}, "sites": [["Rh", "2a", 0, 0, 0], ["C", "4i", 0.2719, 0, 0.5967], ["C", "8j", 0.0795, 0.1209, 0.8239], ["C", "8j", 0.1203, 0.0548, 0.3846], ["C", "8j", 0.154, 0.1738, 0.8112], ["C", "8j", 0.1824, 0.3823, 0.0045], ["C", "8j", 0.2199, 0.0573, 0.5274], ["C", "8j", 0.2265, 0.3271, 0.0968], ["C", "8j", 0.2383, 0.0667, 1.0023], ["P", "4h", 0, 0.3355, 0.5], ["N", "4i", 0.0717, 0, 0.3103], ["N", "8j", 0.1185, 0.0691, 0.9285], ["H", "4i", 0.3529, 0, 0.7024], ["H", "8j", 0.0886, 0.3869, 0.9361], ["H", "8j", 0.1174, 0.2139, 0.7262], ["H", "8j", 0.1669, 0.2867, 0.1062], ["H", "8j", 0.2573, 0.1029, 0.5774], ["S", "4i", 0.3049, 0, 0.1274], ["S", "8j", 0.0702, 0.1305, 0.2958], ["F", "8j", 0.0327, 0.2808, 0.3629], ["F", "8j", 0.0308, 0.3905, 0.3626], ["F", "8j", 0.1401, 0.3349, 0.6064]], "relaxed_in": "r²SCAN+rVV10", "before_relaxation": {"source": "a measured one from the Crystallography Open Database", "space_group": "C2/m", "cell": {"a": 11.487, "b": 20.884, "c": 7.724, "beta": 103.78}, "sites": [["Rh", "2a", 0, 0, 0], ["C", "4i", 0.265, 0, 0.5935], ["C", "8j", 0.0801, 0.1208, 0.8274], ["C", "8j", 0.1214, 0.055, 0.3685], ["C", "8j", 0.1515, 0.1734, 0.8108], ["C", "8j", 0.1828, 0.383, 0.011], ["C", "8j", 0.2143, 0.0566, 0.5211], ["C", "8j", 0.2285, 0.3282, 0.1044], ["C", "8j", 0.2403, 0.0664, 0.9985], ["P", "4h", 0, 0.3386, 0.5], ["N", "4i", 0.0793, 0, 0.2861], ["N", "8j", 0.1205, 0.0693, 0.928], ["H", "4i", 0.337, 0, 0.707], ["H", "8j", 0.1, 0.391, 0.938], ["H", "8j", 0.113, 0.211, 0.75], ["H", "8j", 0.176, 0.299, 0.126], ["H", "8j", 0.239, 0.087, 0.558], ["S", "4i", 0.3066, 0, 0.1259], ["S", "8j", 0.0732, 0.1306, 0.2792], ["F", "8j", 0.0276, 0.2864, 0.3823], ["F", "8j", 0.0291, 0.3882, 0.3732], ["F", "8j", 0.1362, 0.3382, 0.6105]]}}, "values": {"formation_energy_eV_per_atom": -0.488, "energy_above_hull_meV_per_atom": 256, "cohesive_energy_eV_per_atom": 5.08, "band_gap_eV": 1.0, "gap_is_direct": true, "least_direct_gap_eV": 1.0, "density_g_per_cm3": 2.03, "volume_Å3_per_atom": 11.4, "magnetic_order": "ferromagnetic", "kind_of_order_is_decided_in_this_method": false, "net_moment_μB_per_formula_unit": 1.0, "covalent_groups_of_non_metals_per_formula_unit": {"C15H9N3S3": 2, "PF6": 2}, "dimensions_of_bonding": 0, "is_polar": false, "nearest_neighbours_Å": {"C–H": 1.08, "C–N": 1.34, "P–F": 1.62, "C–S": 1.75, "Rh–N": 2.09}, "neighbours": {"Rh": "6 N (4 at 2.09 and 2 at 2.31 Å) [RhN₆ octahedron, uneven bonds, angles 82 to 98°]", "C1, C4, C5, C6 and C7": "1 H at 1.08 Å and 2 C at 1.38 to 1.40 Å (C–C–C 118 to 119°)", "C2, C3 and C8": "1 N at 1.34 to 1.35 Å, 1 C at 1.39 to 1.40 Å (N–C–C 123 to 124°) and 1 S at 1.75 to 1.76 Å", "P": "6 F at 1.62 Å", "N1 and N2": "2 C at 1.34 to 1.35 Å (117° apart) and 1 Rh at 2.09 to 2.31 Å", "H1, H2, H3, H4 and H5": "1 C at 1.08 Å", "S1 and S2": "2 C at 1.75 to 1.76 Å (104 to 107° apart)", "F1, F2 and F3": "1 P at 1.62 Å"}, "lowest_mixture_of_other_formulas": [{"formula": "C", "share_of_atoms": 0.4}, {"formula": "NH4F", "space_group": "P-43m", "share_of_atoms": 0.249, "formation_energy_eV_per_atom": -0.962, "structure_is_from": "our own calculations"}, {"formula": "PNH3F5", "space_group": "P2_1/c", "share_of_atoms": 0.237, "formation_energy_eV_per_atom": -1.989, "structure_is_from": "the Materials Project"}, {"formula": "Rh3S8", "space_group": "P2_1/c", "share_of_atoms": 0.049, "formation_energy_eV_per_atom": -0.525, "structure_is_by_analogy": true}, {"formula": "S", "share_of_atoms": 0.044}, {"formula": "PN2H", "space_group": "P2_12_12_1", "share_of_atoms": 0.012, "formation_energy_eV_per_atom": -0.521, "structure_is_from": "the Materials Project"}, {"formula": "N2", "space_group": "P4_2/mnm", "share_of_atoms": 0.009, "formation_energy_eV_per_atom": -0.047, "structure_is_from": "the Materials Project"}], "energy_above_that_mixture_meV_per_atom": 256}, "measured": ["The calculation began from the structure of COD 7006956 (Hamazawa et al., Dalton transactions, 2006, doi:10.1039/b515926a)."], "notes_on_the_results": {"notes": ["DFT reaches this structure both by itself and after a learned potential has taken the relaxation's first steps. No distortion of lower symmetry was looked for, except any that an order of spins or orbitals brings, so the crystal may be unstable against one.", "The strongest bonds, judged by their lengths, form separate RhC₃₀N₆H₁₈S₆ and PF₆ groups, and the shortest contact between those is H–F at 2.19 Å. Between atoms other than H it is C–F at 2.96 Å.", "The formation energy is relative to fcc Rh, graphite, black P (measured enthalpies usually start from red P or else from white P, which lies higher), N₂ molecules, H₂ molecules, orthorhombic S₈ and F₂ molecules.", "The NH₄F in the mixture lies 11 meV per atom below a measured form, which is in space group P6_3mc (COD 2107259).", "The magnetic order is undecided, since the lowest states are too close to rank with confidence. The spins lie 7.5 Å or more apart and hardly couple, so they would be paramagnetic at all but the lowest temperatures.", "The band gap is direct, at the zone-boundary point k = (0.5, 0.5, 0). Both edges of the gap belong to the majority spin. The conduction bands are as low at the zone-boundary point k = (0, 1, 0), to within 0.01 eV. Here k is in the reciprocal axes of the conventional cell."]}, "run_times": {"relaxation_and_ground_state": ["The learned potential PET-MAD, first guess at the structure, which DFT may not use (75 atoms): 34 s on 4 vCPUs (AMD EPYC).", "r²SCAN+rVV10 single point, 15 runs: from 7 s (75 atoms, 12 k-points, spin-polarised, light settings) to 82 s (75 atoms, 48 k-points, spin-polarised) on 16 vCPUs, summing to 6.8 min.", "r²SCAN+rVV10 relaxation, 5 runs (spin-polarised): from 21 s (75 atoms, 45 k-points, 2 steps) to 95 s (75 atoms, 45 k-points, 13 steps) on 16 vCPUs, summing to 4.7 min.", "r²SCAN+rVV10 single point with band energies, 2 runs (75 atoms, 48 k-points, spin-polarised): 42 s (bands at 39 k-points) and 2.0 min (bands at 50 k-points) on 16 vCPUs.", "Together these used 3.8 vCPU-hours."]}}